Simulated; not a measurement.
{"property": "hyperfine couplings of a paramagnetic defect, as ESR and ENDOR would see them", "host": "4H-SiC", "formula": "SiC", "defect": "Si on a site of C", "symbol": "Si_C", "charge": 1, "spin_S": "1/2", "lies_on": "the quasi-cubic site of C", "method": "Every coupling is calculated by DFT, and not measured, in the plane-wave PAW program VASP 6.6.1 (a patched build), with the tensors as in Szász, Hornos, Marsman and Gali (Phys. Rev. B 88, 075202). Each is under its method's name: the screened hybrid HSE06; DD-PBE0, an unscreened hybrid with a share of 1/ε∞ = 0.151 of exact exchange (with ε∞ from r²SCAN in our DFT code); the meta-GGA r²SCAN; or the GGA PBEsol. With less exact exchange a trapped carrier tends to spread further. The cell has 160 sites, on r²SCAN's lattice from our DFT code, with the Γ point alone, a cutoff of 400 eV and the PAW files C and Si_GW. The starting structure and the spin came from an earlier search over sites, shapes and spins, in r²SCAN and HSE06 in our DFT code. HSE06 relaxed it at that spin, aiming at forces under 0.05 eV/Å. Each method was then made self-consistent at that one structure and spin, from HSE06's orbitals. To show the one k-point's error, which is probably smaller in the hybrids, PBEsol was also run on a 2×2×2 Monkhorst–Pack mesh. The contact term includes VASP's perturbative term for the core's polarisation at C, which VASP finds with a GGA's potential in every method. It leaves out the frozen core's polarisation at Si. The calculation is scalar-relativistic, with no spin–orbit coupling, and so has no g shift and no orbital term. It has no vibrations either. Nuclear spins, moments and abundances are from EasySpin's table, after Stone (IAEA INDC(NDS)-0658 and 0650).", "lab_check": "For nuclei other than transition-metal guests' own, the method passed its check against 73 measured couplings of 45 centres: HSE06's median error in a coupling's size was 7%, with 65 within 30%. DD-PBE0's was 7%, r²SCAN's 10% and PBEsol's 19%. HSE06's median error in 16 measured quadrupole couplings' sizes was 8%, and 58 of 71 centres had the point group of their source's model. Signs weren't checked, and many of the measured values were read from abstracts or from others' tables. Another 8 measured centres have no finished calculation.", "known_error": "In tests in HSE06 on a few centres, the largest coupling of the atom with the most spin changed by up to 7% in a cell twice as large (5 centres, in SiC, AlN, Si₃N₄ and HfO₂), by up to 3% with a higher cutoff and finer grids (9 centres), and by under 1% when relaxed further (10). In the first two of those tests, weaker couplings changed by up to 11% and 6%. All of those were at the Γ point. For five more centres in smaller cells of InGaZnO₄, In₂O₃ and ZnO, three of them at a mean-value point, the higher cutoff and finer grids changed none by over 4%. In narrower gaps the spin reaches further, and the errors are larger: for Se⁺ in Si, in PBEsol, 512 sites on a mesh changed the nearest Si's coupling by about 20%, and a weaker one by over a factor of two. Each PAW file was tested on a few small radicals or free ions, against all-electron X2C in PySCF in the same functional, with the coupling's operator by our own code. Each isotope below has VASP's error in a for the worst test with s-like spin, and for the worst with pure p or d spin, whose a comes from polarisation alone, where there was such a test. Those errors are percentages of the all-electron HSE06 value, and a positive one lies on the side away from zero. With p or d spin, much of r²SCAN's and PBEsol's difference from HSE06 in a is this error in the core's treatment, so b and the atoms' spins compare the functionals more fairly. The field gradients weren't tested in that way. Quadrupole couplings of B, Zn, Ga, Ge and In may be somewhat off. Searching 61 defects again, with three times the random moves, found a lower state at 7 of their 183 stable charges (4%).", "definitions": "Couplings are for H = S·A·I, with the state's whole spin S, and include the sign of the isotope's magnetic moment. The isotropic part a is the contact term. The axial part b is half of the dipolar principal value of largest size, so an axial tensor has a + 2b along its axis and a − b across it. At g = 2, 28.0 MHz splits a line by 1 mT. Vzz is the electric field gradient's principal value of largest size, and η is |Vxx − Vyy|/|Vzz|. In the methods other than HSE06, b and Vzz are from the principal values whose axes lie nearest to HSE06's. An atom's spin is the net spin, in electrons, of all the space that is nearer to it than to any other atom, so a vacancy's is shared among its neighbours. The parts by angular momentum are those within its PAW sphere, which misses much of a diffuse orbital and can take in some of a neighbour's. Places are in Å from the defect's middle. They and the axes are in the Cartesian frame of the primitive cell below. A small v is a vacancy.", "structure_in_HSE06": {"in_words": "One Si lies on a 4-fold site of C, with 4 Si at 2.16 to 2.22 Å.", "atoms_as_element_x_y_z_spin": ["Si 0.00 0.00 0.00 0.25", "Si -1.75 -0.99 0.78 0.00", "Si 0.02 0.03 -2.16 0.00", "Si 1.81 -0.96 0.80 0.08", "Si 0.06 2.07 0.80 0.11"]}, "spin_on_all_atoms_by_element": {"HSE06": {"C": 0.51, "Si": 0.49}, "DD-PBE0": {"C": 0.53, "Si": 0.47}, "r²SCAN": {"C": 0.56, "Si": 0.43}, "PBEsol": {"C": 0.57, "Si": 0.43}, "PBEsol on the mesh": {"C": 0.55, "Si": 0.45}}, "isotopes": {"²⁹Si": {"I": "1/2", "γ/2π_MHz/T": -8.465, "natural_abundance_percent": 4.6832, "tests_on_radicals": {"with s-like spin": {"all_electron_a_in_HSE06_MHz": -416, "VASP's_error_percent": {"HSE06": 1, "r²SCAN": -5, "PBEsol": 2}}, "with pure p spin": {"all_electron_a_in_HSE06_MHz": -145, "VASP's_error_percent": {"HSE06": 3, "r²SCAN": -15, "PBEsol": 8}}, "VASP's_error_in_b_in_HSE06_percent": -1}}, "¹³C": {"I": "1/2", "γ/2π_MHz/T": 10.708, "natural_abundance_percent": 1.07, "tests_on_radicals": {"with s-like spin": {"all_electron_a_in_HSE06_MHz": 288, "VASP's_error_percent": {"HSE06": 1, "r²SCAN": 9, "PBEsol": 5}}, "with pure p spin": {"all_electron_a_in_HSE06_MHz": 83.2, "VASP's_error_percent": {"HSE06": 5, "r²SCAN": 40, "PBEsol": 19}}, "VASP's_error_in_b_in_HSE06_percent": 3}}}, "about_the_shells": "No symmetry was imposed on the runs. The approximate point group has those of the crystal's operations that keep the nearby atoms within 0.07 Å (0.2 Å in a flexible network, if its bonds match), and the main spins and their couplings within 15%, in HSE06 or on a mesh if one was run. Spins and tensors are averaged over it, since the supercell and its k-point often have less symmetry than the defect. Where they split like nuclei by more than that, the group found is too low. A shell is the nuclei of one element that lie about as far from the defect's middle and whose principal values match within about 5% of the largest, by symmetry or by chance. Its values are their mean, and its place, neighbours and axis are those of one of them. Only the defect's own atoms, those with the most spin and the most strongly coupled are given, and none that lies nearly as close to the defect's image in the next cell. The values are for one frozen structure, whose spin can be gathered on fewer atoms than ESR finds. A real centre that hops or tunnels between like distortions shows their average, and one on another of the host's sites may differ.", "shells": [{"nucleus": "²⁹Si", "count": 1, "role": "the defect's own and the one with the most spin in HSE06", "place_Å": "0.00 0.00 0.00", "neighbours": "4 Si at 2.16 to 2.22 Å", "spin_on_each_atom": {"HSE06": 0.248, "DD-PBE0": 0.233, "r²SCAN": 0.225, "PBEsol": 0.196, "PBEsol on the mesh": 0.202}, "spin_in_its_sphere_in_HSE06": {"s": 0.003, "p": 0.131, "d": 0.009}, "isotropic_a_MHz": {"HSE06": -1.83, "DD-PBE0": -4.26, "r²SCAN": -26.7}, "axial_b_MHz": {"HSE06": -43.3, "DD-PBE0": -40.5, "r²SCAN": -38.7, "PBEsol": -33.4, "PBEsol on the mesh": -31.5}, "principal_values_in_HSE06_MHz": [-88.5, 42.8, 40.2], "axis_of_b_in_HSE06": "-0.43 0.90 0.04"}, {"nucleus": "¹³C", "count": 2, "place_Å": "-1.53 2.70 0.04", "from_the_nearest_atom_with_the_most_spin_Å": 3.11, "neighbours": "4 Si at 1.87 to 1.91 Å", "spin_on_each_atom": {"HSE06": 0.11, "DD-PBE0": 0.106, "r²SCAN": 0.105, "PBEsol": 0.094, "PBEsol on the mesh": 0.078}, "spin_in_its_sphere_in_HSE06": {"s": 0.004, "p": 0.067}, "isotropic_a_MHz": {"HSE06": 16.2, "DD-PBE0": 13.6, "r²SCAN": 23.3, "PBEsol": 9.47, "PBEsol on the mesh": 12.1}, "core's_part_of_a_in_HSE06_MHz": -13.8, "axial_b_MHz": {"HSE06": 12.1, "DD-PBE0": 11.7, "r²SCAN": 11.8, "PBEsol": 10.2, "PBEsol on the mesh": 7.94}, "principal_values_in_HSE06_MHz": [40.5, 4.19, 3.97], "axis_of_b_in_HSE06": "-0.49 0.87 0.01"}, {"nucleus": "²⁹Si", "count": 1, "place_Å": "0.06 2.07 0.80", "from_the_nearest_atom_with_the_most_spin_Å": 2.22, "neighbours": "3 C at 1.85 to 1.87 Å and 1 Si at 2.22 Å", "spin_on_each_atom": {"HSE06": 0.105, "DD-PBE0": 0.098, "r²SCAN": 0.088, "PBEsol": 0.081, "PBEsol on the mesh": 0.084}, "spin_in_its_sphere_in_HSE06": {"s": 0.001, "p": 0.051, "d": 0.014}, "isotropic_a_MHz": {"HSE06": -2.54, "DD-PBE0": -2.83, "r²SCAN": -10.5, "PBEsol": -7.12, "PBEsol on the mesh": -8.83}, "axial_b_MHz": {"HSE06": -18.9, "DD-PBE0": -17.3, "r²SCAN": -15.7, "PBEsol": -13.8, "PBEsol on the mesh": -14.0}, "principal_values_in_HSE06_MHz": [-40.3, 17.0, 15.7], "axis_of_b_in_HSE06": "-0.11 0.96 0.27"}, {"nucleus": "²⁹Si", "count": 1, "place_Å": "1.81 -0.95 0.80", "from_the_nearest_atom_with_the_most_spin_Å": 2.2, "neighbours": "3 C at 1.85 to 1.88 Å and 1 Si at 2.20 Å", "spin_on_each_atom": {"HSE06": 0.081, "DD-PBE0": 0.076, "r²SCAN": 0.069, "PBEsol": 0.064, "PBEsol on the mesh": 0.061}, "spin_in_its_sphere_in_HSE06": {"s": 0.001, "p": 0.039, "d": 0.012}, "isotropic_a_MHz": {"HSE06": 0.53, "DD-PBE0": 0.24, "r²SCAN": -5.37, "PBEsol": -3.48, "PBEsol on the mesh": -4.29}, "axial_b_MHz": {"HSE06": -14.7, "DD-PBE0": -13.6, "r²SCAN": -12.5, "PBEsol": -11.0, "PBEsol on the mesh": -10.1}, "principal_values_in_HSE06_MHz": [-29.0, 15.9, 14.6], "axis_of_b_in_HSE06": "0.76 -0.59 0.26"}, {"nucleus": "²⁹Si", "count": 1, "caution": "Some of these results are doubtful; see the notes after them.", "place_Å": "-1.52 4.50 0.69", "from_the_nearest_atom_with_the_most_spin_Å": 4.8, "neighbours": "4 C at 1.88 to 1.91 Å", "spin_on_each_atom": {"HSE06": 0.016, "DD-PBE0": 0.016, "r²SCAN": 0.015, "PBEsol": 0.017, "PBEsol on the mesh": 0.018}, "spin_in_its_sphere_in_HSE06": {"s": -0.001, "p": 0.009, "d": 0.007}, "isotropic_a_MHz": {"HSE06": 10.2, "DD-PBE0": 8.55, "r²SCAN": 6.51, "PBEsol": 3.86, "PBEsol on the mesh": -7.98}, "axial_b_MHz": {"HSE06": -4.17, "DD-PBE0": -4.05, "r²SCAN": -3.78, "PBEsol": -3.56, "PBEsol on the mesh": -2.74}, "principal_values_in_HSE06_MHz": [14.7, 14.0, 1.85], "axis_of_b_in_HSE06": "-0.24 0.96 0.14", "notes_on_the_results": {"caution": ["Between the one k-point and the mesh, PBEsol differs by over a third in this shell's largest hyperfine coupling, so every method is rough there."]}}, {"nucleus": "²⁹Si", "count": 1, "caution": "Some of these results are doubtful; see the notes after them.", "place_Å": "3.13 -3.55 0.69", "from_the_nearest_atom_with_the_most_spin_Å": 4.78, "neighbours": "4 C at 1.88 to 1.90 Å", "spin_on_each_atom": {"HSE06": 0.014, "DD-PBE0": 0.014, "r²SCAN": 0.013, "PBEsol": 0.015, "PBEsol on the mesh": 0.016}, "spin_in_its_sphere_in_HSE06": {"s": -0.001, "p": 0.008, "d": 0.007}, "isotropic_a_MHz": {"HSE06": 10.1, "DD-PBE0": 8.48, "r²SCAN": 6.59, "PBEsol": 4.0, "PBEsol on the mesh": -6.91}, "axial_b_MHz": {"HSE06": -3.72, "DD-PBE0": -3.64, "r²SCAN": -3.42, "PBEsol": -3.22, "PBEsol on the mesh": -2.29}, "principal_values_in_HSE06_MHz": [14.1, 13.5, 2.62], "axis_of_b_in_HSE06": "-0.69 0.71 -0.15", "notes_on_the_results": {"caution": ["Between the one k-point and the mesh, PBEsol differs by over a third in this shell's largest hyperfine coupling, so every method is rough there."]}}, {"nucleus": "¹³C", "count": 1, "place_Å": "1.61 2.74 0.05", "from_the_nearest_atom_with_the_most_spin_Å": 3.18, "neighbours": "4 Si at 1.85 to 1.90 Å", "spin_on_each_atom": {"HSE06": 0.031, "DD-PBE0": 0.032, "r²SCAN": 0.032, "PBEsol": 0.031, "PBEsol on the mesh": 0.036}, "spin_in_its_sphere_in_HSE06": {"s": 0.001, "p": 0.019}, "isotropic_a_MHz": {"HSE06": 4.34, "DD-PBE0": 3.66, "r²SCAN": 6.44, "PBEsol": 2.78, "PBEsol on the mesh": 4.06}, "core's_part_of_a_in_HSE06_MHz": -3.93, "axial_b_MHz": {"HSE06": 3.7, "DD-PBE0": 3.71, "r²SCAN": 3.84, "PBEsol": 3.53, "PBEsol on the mesh": 3.9}, "principal_values_in_HSE06_MHz": [11.7, 0.83, 0.45], "axis_of_b_in_HSE06": "0.15 0.99 0.08"}, {"nucleus": "²⁹Si", "count": 1, "place_Å": "-1.75 -0.99 0.78", "from_the_nearest_atom_with_the_most_spin_Å": 2.16, "neighbours": "3 C at 1.87 to 1.88 Å and 1 Si at 2.16 Å", "spin_on_each_atom": {"HSE06": 0.001, "DD-PBE0": 0.002, "r²SCAN": 0.0, "PBEsol": 0.003, "PBEsol on the mesh": 0.006}, "spin_in_its_sphere_in_HSE06": {"s": -0.001, "p": -0.003, "d": 0.003}, "isotropic_a_MHz": {"HSE06": 10.6, "DD-PBE0": 9.61, "r²SCAN": 10.9, "PBEsol": 7.17, "PBEsol on the mesh": 6.98}, "axial_b_MHz": {"HSE06": 0.52, "DD-PBE0": 0.52, "r²SCAN": 0.71, "PBEsol": 0.49, "PBEsol on the mesh": 0.35}, "principal_values_in_HSE06_MHz": [11.6, 10.3, 9.91], "axis_of_b_in_HSE06": "0.81 0.32 -0.49"}], "agreement_between_methods": {"about": "Each is against HSE06. The overlap is 1 − Σ|s − s′|/Σ(|s| + |s′|) over all atoms, and is 1 where their spins are the same. The counts and the mean are over the shells above that have a principal value of 5 MHz or more in HSE06, and the mean is of the changes' sizes, in the principal value whose axis lies nearest to that of HSE06's largest.", "DD-PBE0": {"overlap_of_the_atoms'_spins": 0.97, "shells_with_the_same_sign_of_a": "8 of 8", "same_strongest_shell": true, "mean_change_in_the_largest_principal_value_percent": 8}, "r²SCAN": {"overlap_of_the_atoms'_spins": 0.93, "shells_with_the_same_sign_of_a": "7 of 8", "same_strongest_shell": true, "mean_change_in_the_largest_principal_value_percent": 15}, "PBEsol": {"overlap_of_the_atoms'_spins": 0.87, "shells_with_the_same_sign_of_a": "7 of 8", "same_strongest_shell": true, "mean_change_in_the_largest_principal_value_percent": 26}}, "host_crystal": {"space_group": "P6_3mc", "primitive_cell_Å": ["3.0779 0.0000 0.0000", "-1.5390 2.6655 0.0000", "0.0000 0.0000 10.0772"], "supercell_matrix": [[0, 4, 0], [2, -1, -1], [-5, -2, 0]], "nearest_image_Å": 12.3}, "run_times": ["a rough start in PBEsol or PBEsol+U, an HSE06 relaxation, and the couplings in HSE06 and then in the three other methods, and in PBEsol on a mesh, in VASP (160 atoms): 3,975 s on 16 vCPUs (AMD EPYC)."]}